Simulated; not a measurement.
{"formula": "ScHfNi4", "space_group": "F-43m", "property": "Bader charges", "method": {"name": "r²SCAN, with Bader's analysis of the density", "program": "our DFT code", "known_error": "In our tests on over 100 crystals, our DFT code's and VASP's mean charges of an element differed by 0.01 e in the median, and by about 0.3 e at most, in perchlorates, where our DFT code's match a calculation with all the electrons."}, "notes": ["A Bader charge is not an oxidation state: in a salt it's usually smaller, and in an alloy it also counts how the atoms share the space.", "Our own script averages the atoms' charges, and gives any maximum of the density on a bond between two like atoms of a non-metal or metalloid to those atoms.", "Electrons between the atoms, as in an electride, count as an atom's unless the density has a maximum there.", "The values leave out spin–orbit coupling."], "structure": {"cell": {"a": 6.851}, "sites": [["Sc", "4a", 0, 0, 0], ["Hf", "4c", 0.25, 0.25, 0.25], ["Ni", "16e", 0.6251, 0.6251, 0.6251]], "relaxed_in": "r²SCAN", "starting_structure": "a calculated one from the Alexandria database"}, "values": {"mean_charges_e": {"Sc": 1.5, "Hf": 1.43, "Ni": -0.73}, "mean_basin_volumes_Å3": {"Sc": 10.3, "Hf": 14.3, "Ni": 14.0}}, "ground_state": {"method": "r²SCAN", "program": "our DFT code", "energy_above_hull_meV_per_atom": 24, "magnetic_order": "none"}, "run_times": {"this_property": ["Our DFT code, r²SCAN single point with Bader charges (6 atoms, 10×10×10 k-mesh): 14 s on 4 vCPUs (AMD EPYC)."]}}